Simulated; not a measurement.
{"formula": "TlGeF3", "space_group": "P2_1/m", "property": "spin–orbit splittings at the band edges", "method": {"name": "r²SCAN with spin–orbit coupling", "program": "dft", "known_error": "In our tests on 11 semiconductors with no atom heavier than tellurium, r²SCAN's split-off energies were typically 5% under the measured ones (in Carrier and Wei, arXiv:cond-mat/0403409), while its gaps are usually too narrow, and its spin splittings have had only one test against measurement (Sakano et al., arXiv:1205.3005)."}, "notes": ["The bands, and so the gap, were made self-consistent with spin–orbit coupling, with no atom moved.", "The crystal has an inversion, which with time reversal keeps every level twofold, so no band's spins are split.", "Coordinates of k are in the reciprocal axes of the conventional cell.", "The remaining notes are on the crystal's structure and ground state.", "Without spin–orbit coupling, the gap in r²SCAN+rVV10 of a halide of Tl or Pb is typically about 10% too narrow."], "values": {"r²SCAN_gap_without_the_coupling_eV": 3.44, "r²SCAN_gap_with_the_coupling_eV": 3.38, "valence_top_at": "zone-boundary point k = (0.5, 0, 0)", "conduction_bottom_at": "Γ", "valence_spin_splitting_meV": 0, "valence_spin_splitting_coefficient_α_eV_Å": 0, "conduction_spin_splitting_meV": 0, "conduction_spin_splitting_coefficient_α_eV_Å": 0}, "structure": {"cell": {"a": 4.748, "b": 5.782, "c": 7.025, "beta": 105.87}, "sites": [["Tl", "2e", 0.1557, 0.25, 0.2983], ["Ge", "2e", 0.4365, 0.25, 0.8537], ["F", "2e", 0.8064, 0.25, 0.8188], ["F", "4f", 0.3163, 0.0258, 0.6623]], "relaxed_in": "r²SCAN+rVV10", "starting_structure": "a calculated one from the Alexandria database"}, "ground_state": {"method": "r²SCAN+rVV10", "program": "dft", "energy_above_hull_meV_per_atom": 75, "magnetic_order": "none"}, "notes_on_the_results": {"notes": ["Without the coupling, neither edge is a threefold level that lies clear of the other bands, so no split-off energy is given."]}, "run_times": {"this_property": ["r²SCAN single point, 2 runs (10 atoms): 6 s (48 k-points) and 12 s (216 k-points) on 4 vCPUs (AMD EPYC).", "r²SCAN single point with band energies (10 atoms, 48 k-points, bands at 121 k-points): 7 s on 16 vCPUs (AMD EPYC).", "r²SCAN single point with band energies, 2 runs (10 atoms, 48 k-points): 6 s (bands at 25 k-points) and 10 s (bands at 56 k-points) on 4 vCPUs (AMD EPYC).", "r²SCAN+SOC single point with band energies (10 atoms, 48 k-points, with a search for the band edges over many further k-points): 7 s on 16 vCPUs (AMD EPYC).", "Together these used 6.0 vCPU-minutes."]}}